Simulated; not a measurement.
{"property": "binding energies and charge levels of a defect pair", "host": "zinc-blende InP", "formula": "InP", "space_group": "F-43m", "defect": "Mg on a site of In next to Sn on a site of In", "symbol": "Mg_In–Sn_In", "method": "The defects' values and the gaps are calculated by DFT, and not measured. The main ones are the hybrid HSE06's, with r²SCAN's beside them where those were obtained. The program is the DFT code, a plane-wave PAW code, at 420 eV, with one mean-value k-point in each supercell. In every functional the cell is held at r²SCAN's lattice, and the host's sites and the distances between them are r²SCAN's. At each charge r²SCAN relaxed many starts in the small cell (sites, bonds made or broken, spins and random moves), and the best of those in the main cell. HSE06 then relaxed the best few at the charges that might be stable, with further starts where a carrier might settle on one atom. In the main cell the lowest states' energies add r²SCAN's change from that k-point to a 2×2×2 mesh. Charged cells have Kumagai and Oba's correction (Phys. Rev. B 89, 195205), by our own code, with the static permittivity. Band edges are the perfect crystal's in the same functional, a hybrid's from a coarse mesh plus r²SCAN's change to a fine one, and they aren't shifted to the measured gap. As a check of the size, r²SCAN's lowest structures were relaxed again in the large cell. There is no spin–orbit coupling, dispersion term or vibrational energy. Each run's spin is collinear and fixed. Open shells with no net spin were tried only on dangling bonds in a covalent crystal, or where some moments had turned over by themselves. Holes on separate anions were mostly tried only with parallel spins, so their net spin is undecided.", "known_error": "Against 60 measured levels of pairs, most of them in Si and none a deep one in an oxide, this method's HSE06 missed by 0.09 eV on average and by at most 0.42, so close levels or spins may be in the wrong order, and 14 of the 60 came out metastable or at or beyond a band's edge. Against 18 measured binding energies HSE06 missed by 0.21 eV on average and by at most 0.74, nearly always binding too strongly. Other functionals' values weren't checked against measurements. Levels in wide-gap oxides and nitrides are probably less sure, since they move with the share of exact exchange. The large cell moved about 95% of r²SCAN's levels and bindings by 0.09 eV or less, though it tends to move a layered host's further. Searching 61 defects again, with three times the random moves, found a lower state in HSE06 for 5 of them, by 0.2 to 0.5 eV, and at 7 of 183 stable charges.", "definitions": "The two parts are nearest neighbours of their kinds of site, and an interstitial lies beside its partner or on an atom beside it. A binding energy is the separate parts' energy less the pair's, so it's positive where they attract. At a fixed charge the parts share it in the cheapest way that their counted states allow, which may leave a hole (h⁺) or an electron (e⁻) to the crystal. At a given Fermi level each has its own stable charge, and electrons come and go at that level. A neutral defect is the lowest of its neutral state and its charged ones with their carriers given to the crystal, at the band's edge or self-trapped. Each charge has the lowest sites, shape and spin that were found for it, so a level may join states on unlike sites. Levels are thermodynamic. Stable charges, structures and unlabelled values are HSE06's. A level at or just beyond an edge is of a localised state, and may lie inside the real gap, above all where HSE06's is too narrow. Another functional's values are for the same charges, from its own valence band, and may lie outside its own gap. They're left out where no such state was obtained in it, or its lowest isn't counted. A state isn't counted if a carrier has over 30% of its weight spread on the far half of the atoms, so shallow, hydrogen-like levels are missing, and such a donor or acceptor shows as charged across the gap. Nor is one in which the host breaks down at an extreme charge, by joining its anions with more holes than the parts bring or by further atoms leaving their sites, though most that have a milder charge's shape do count, as do most pairs with v_O at +2. Such states weren't searched in full. A state's energy is its cell's less the perfect cell's, with its electrons exchanged at the valence band's top and no reservoir for its atoms. Its nearest atoms are in Å from its middle. An atom's moment is the spin in its share of the cell, which can be a neighbour's dangling bond's. A small v is a vacancy.", "notes_with_values_in_HSE06_unless_they_name_another_method": [], "band_gap_eV": {"HSE06": 1.35, "r2SCAN": 1.03}, "binding_energies": {"at_fixed_charge": [{"reaction": "Mg_In(-1) + Sn_In(+1) → Mg_In–Sn_In(0)", "binding_eV": {"HSE06": 0.3, "r2SCAN": 0.29, "r2SCAN_in_the_large_cell": 0.29}}], "by_fermi_level_in_HSE06": [{"fermi_level": "the valence band's top", "reaction": "Mg_In(-1) + Sn_In(+1) → Mg_In–Sn_In(0)", "binding_eV": {"HSE06": 0.3}}, {"fermi_level": "mid-gap", "reaction": "Mg_In(-1) + Sn_In(+1) → Mg_In–Sn_In(0)", "binding_eV": {"HSE06": 0.3}}, {"fermi_level": "the conduction band's bottom", "reaction": "Mg_In(-1) + Sn_In(+1) → Mg_In–Sn_In(0)", "binding_eV": {"HSE06": 0.3}}], "between_neutral_defects_in_HSE06": {"binding_eV": {"HSE06": 1.65}, "with_their_carriers_in_the_crystal": ["Mg_In(-1)", "Sn_In(+1)"]}, "further_apart_in_r2SCAN": {"charge": 0, "about": "Some pairings beyond nearest neighbours, on the nearest pair's kinds of site, each relaxed once at its spin, with no search. A negative energy means that it's bound more strongly.", "pairings": [{"sites_apart_Å": 5.91, "energy_above_the_nearest_pair_eV": {"r2SCAN": 0.09}}]}}, "stable_charges_in_HSE06": [0], "charge_transition_levels": [], "parts_alone": {"Mg_In": {"stable_charges_in_HSE06": [-1], "charge_transition_levels": []}, "Sn_In": {"stable_charges_in_HSE06": [1], "charge_transition_levels": []}}, "states": [{"method": "HSE06, with r²SCAN's change to the finer mesh in its energy", "charge": 0, "stable_for_fermi_levels_eV": [0.0, 1.35], "net_spin_μB": 0, "structure": "One Mg lies on a 4-fold site of In, with 4 P at 2.52 to 2.57 Å. One Sn lies on a 4-fold site of In, with 4 P at 2.51 to 2.54 Å. Those two atoms are 4.18 Å apart.", "energy_eV": {"HSE06": 3251.043}, "of_which_Kumagai_Oba_correction_eV": 0, "nearest_atoms": ["Mg 0.02 -1.48 1.48", "Sn -0.02 1.48 -1.48", "P -1.45 0.01 -0.01", "P 1.46 -0.01 2.94", "P 1.46 -2.94 0.01", "P -1.46 -2.92 2.92", "P -1.46 2.96 -2.96", "P 1.46 2.94 -0.02", "P 1.46 0.02 -2.94"]}], "search": {"charges_tried": [-2, -1, 0, 1, 2], "r2SCAN_relaxations_in_the_small_cell": 218, "r2SCAN_relaxations_in_the_main_cell": 9, "HSE06_relaxations": 1}, "host_crystal": {"lattice": "relaxed in r²SCAN", "primitive_cell_Å": ["2.9536 -2.9536 0.0000", "-2.9536 0.0000 -2.9536", "2.9536 2.9536 0.0000"], "atoms_Å": ["In 0.0000 0.0000 0.0000", "P 1.4768 -1.4768 -1.4768"], "static_permittivity_in_r2SCAN_xx_yy_zz": [12.7, 12.7, 12.7], "supercells": {"small": {"atoms": 64, "nearest_image_Å": 11.8}, "main": {"atoms": 216, "nearest_image_Å": 17.7, "matrix": [[-3, -6, -3], [-3, 0, 3], [-3, 0, -3]], "k_point": [0.23, -0.23, -0.25]}, "large": {"atoms": 512, "nearest_image_Å": 23.6}}}, "run_times": ["search of many r²SCAN relaxations, four at a time, in the small cell, 9 runs (64 atoms): 757 to 2,867 s each on 16 vCPUs (AMD EPYC, Intel Xeon).", "r²SCAN relaxation, in the main cell, 11 runs: 4 to 15 s each on one H100.", "HSE06 band edges, in the primitive cell (2 atoms): 10 s on 32 vCPUs (AMD EPYC).", "r²SCAN band edges, in the primitive cell, 2 runs (2 atoms): 5 to 24 s each on 32 vCPUs (AMD EPYC).", "HSE06 relaxation, in the main cell, 2 runs: 12 to 14 s each on one H100.", "r²SCAN single point, in the main cell on 2×2×2 k-points, 6 runs: 8 to 9 s each on one H100.", "r²SCAN single point, in the main cell: 5 s on one H100.", "r²SCAN relaxation, in the large cell, 2 runs: 12 to 17 s each on one H100."]}